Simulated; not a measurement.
{"formula": "Cs2AgCrI6", "space_group": "Fm-3m", "property": "magnetic ground state among collinear orders", "method": {"name": "r²SCAN+U+rVV10 (U = 1 eV on Cr)", "program": "dft", "known_error": "On oxides and halides with a U in our tests, it told rightly whether a magnet has a net moment or is an antiferromagnet in 158 of 184, missed measured ordered moments by 0.3 μB on average, and gave an order to 10 of 11 that really have none. Its competing phases and elements may have used any of our builds. Put on one zero, their energies agreed within 0.13 meV per atom in nine of ten, but about one magnetic run in fifty ended in another state."}, "notes": ["The moments are spins alone, and a site's is that within a sphere whose radius is about 0.4 of its atom's shortest bond.", "The values with spin–orbit coupling rest on a further run, with no atom moved and the spins started along c. All the others leave it out.", "In our tests on five chlorides and bromides, the gap in r²SCAN with a U was up to 1.5 eV too narrow.", "With spin–orbit coupling a gap in r²SCAN+U+rVV10 is usually too narrow, so it needn't be nearer the real one than the gap without."], "caution": "Some of these results are doubtful; see the notes after them.", "values": {"magnetic_order": "antiferromagnetic", "kind_of_order_is_decided_in_this_method": true, "net_moment_μB_per_formula_unit": 0.0, "site_moments_μB": {"Cr": [3.34, -3.34], "I": [0.04, -0.04]}, "with_spin_orbit": {"sizes_of_spin_moments_μB": {"Cr": 3.36}}, "without_it_on_the_same_k_points": {"sizes_of_spin_moments_μB": {"Cr": 3.34}}, "list_of_orders": [{"order": "the ground state's order (spins opposed in 2/3 of the Cr–Cr pairs at 8.13 Å)", "energy_meV_per_magnetic_atom": -28}, {"order": "spins opposed in half of the Cr–Cr pairs at 8.13 Å", "energy_meV_per_magnetic_atom": -23}, {"order": "parallel spins", "energy_meV_per_magnetic_atom": 0}]}, "structure": {"cell": {"a": 11.494}, "sites": [["Cs", "8c", 0.25, 0.25, 0.25], ["Ag", "4a", 0, 0, 0], ["Cr", "4b", 0.5, 0.5, 0.5], ["I", "24e", 0.2585, 0, 0]], "relaxed_in": "r²SCAN+U+rVV10 (U = 1 eV on Cr)", "starting_structure": "a calculated one from the Alexandria database"}, "ground_state": {"method": "r²SCAN+U+rVV10", "program": "dft", "energy_above_hull_meV_per_atom": 25}, "notes_on_the_results": {"notes": ["By their coarse meshes of k-points, the list's energies can be several meV off.", "Spins are opposed in 2/3 of the Cr–Cr pairs at 8.13 Å and in none at 11.49 Å. The spins form alternating (100) layers, 5.7 Å apart. With its spins parallel, the net moment is 3.00 μB per formula unit, which counts the spin outside the spheres too.", "This is the lowest state found from three collinear starts. The list's distances and energies, per Cr, are from rougher runs with fewer k-points, on the structure relaxed from parallel spins. With the two compared states relaxed and with the full k-points, this state lies 28 meV per Cr below parallel spins.", "In its magnetic order, a distortion strains the crystal by up to 0.4% and shifts atoms by up to 0.02 Å, which is averaged out in the structure that is given.", "The ground state's band edges weren't searched for again with spin–orbit coupling, so its gap with that may be too wide."]}}